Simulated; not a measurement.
{"formula": "HoPO4", "space_group": "I4_1/amd", "property": "the optical frequencies, with the atoms that move in each", "method": {"name": "lattice dynamics at Γ, starting from the crystal as relaxed in LDA", "program": "our DFT code", "run_in": "LDA", "as_run": ["Our DFT code calculated the vibrations at Γ by perturbation theory in LDA, for the relaxed crystal."], "in_general": "The harmonic frequencies at the zone centre of the primitive cell are calculated in the ground state's own method and magnetic order, for a metal or an insulator. They leave out the longitudinal shift, anharmonicity and the rest of the zone, so they can't show that a crystal is stable. Against 15 or more crystals' measurements, r²SCAN's and HSE06's highest frequency was typically 2 or 3% off, more if soft. Our DFT code gives the force constants, or VASP the forces on displaced atoms, from which our own scripts take them. The scripts impose the crystal's symmetry and the acoustic sum rule, and find the modes.", "caveats": ["Our PAW files hold the 4f electrons of Ho in the core, as those of a trivalent ion, so its 4f moments and levels are left out unless a method treats that shell by name."]}, "notes": ["Our DFT code calculated the vibrations at Γ by perturbation theory in LDA, for the relaxed crystal."], "values": {"lowest_optical_vibration_at_Γ_in_cm⁻¹": 107, "highest_vibration_at_Γ_without_the_longitudinal_shift_in_cm⁻¹": 1069}, "structure": {"origin_choice": 2, "cell": {"a": 6.776, "c": 5.93}, "sites": [["Ho", "4a", 0, 0.75, 0.125], ["P", "4b", 0, 0.25, 0.375], ["O", "16h", 0, 0.0731, 0.2128]], "relaxed_in": "LDA", "starting_structure": "a measured one from the Crystallography Open Database"}, "notes_on_the_results": {"notes": ["Optical vibrations at Γ in cm⁻¹, each with the element that has the largest share of its kinetic energy: 107 (100% O), 133 (×2, 68% Ho), 148 (93% Ho), 186 (×2, 69% O), 211 (×2, 52% O), 227 (100% O), 280 (55% O), 312 (×2, 72% O), 312 (65% O), 314 (100% O), 342 (×2, 94% O), 400 (100% O), 477 (100% O), 499 (×2, 70% O), 551 (100% O), 559 (×2, 77% O), 619 (65% O), 640 (70% O), 986 (100% O), 994 (×2, 60% O), 1000 (100% O), 1023 (×2, 60% O), 1066 (56% O), 1069 (61% O). In a polar crystal these are the transverse frequencies.", "Each element's frequency in cm⁻¹, if one of its atoms moved in every primitive cell, all in step, with the other atoms held, as a root mean square over sites and directions: Ho 163, P 731 and O 597. The root mean square of all the frequencies at Γ, with the three acoustic ones as zero, is 575 cm⁻¹."]}, "run_times": {"this_calculation": ["Our DFT code, LDA DFPT Γ-point phonons with their ground state (12 atoms, 4×4×4 k-mesh): 67 s on 4 vCPUs (Intel Xeon)."]}}